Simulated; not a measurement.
{"formula": "Hg3AsS4Cl", "space_group": "P6_3mc", "property": "relaxed structure and ground state", "method": {"name": "PBEsol", "program": "dft", "in_general": "The crystal is relaxed with density functional theory in a plane-wave PAW code, using PBEsol, a GGA functional, with spin. DFT starts from a learned potential's guess (PET-MAD or PET-OMat) where that lies near the starting structure, and from the starting structure too where the guess goes far. A few collinear magnetic orders are tried wherever a moment survives, and the relaxation keeps the starting symmetry unless such an order lowers it. All this is at 0 K, for perfectly ordered crystals, without zero-point energy, spin–orbit coupling, a Hubbard U or long-range dispersion forces."}, "values": {"volume_Å3_per_atom": 23.91, "density_g_per_cm3": 6.49, "formation_energy_eV_per_atom": -0.276, "band_gap_eV": 1.38, "least_direct_gap_eV": 1.78, "magnetic_order": "none"}, "structure": {"cell": {"a": 7.445, "c": 8.964}, "sites": [["Hg", "6c", 0.4968, 0.5032, 0], ["As", "2a", 0, 0, 0.0205], ["S", "2b", "1/3", "2/3", 0.1403], ["S", "6c", 0.1491, 0.8509, 0.3819], ["Cl", "2b", "1/3", "2/3", 0.7132]], "relaxed_in": "PBEsol", "starting_structure": "a measured one from the Crystallography Open Database", "before_relaxation": {"space_group": "P6_3mc", "cell": {"a": 7.431, "c": 9.003}, "sites": [["Hg", "6c", 0.4959, 0.5041, 0], ["As", "2a", 0, 0, 0.0227], ["S", "2b", "1/3", "2/3", 0.1387], ["S", "6c", 0.1486, 0.8514, 0.3859], ["Cl", "2b", "1/3", "2/3", 0.7193]]}}, "measured": ["Measured at an unlisted temperature: a = 7.431 Å and c = 9.003 Å (Inorganic Chemistry, 2000; COD 4321633). The relaxed volume is 0.1% smaller. In the measured cell, the relaxed fractional coordinates put every atom within 0.04 Å of its measured place."], "notes_on_the_results": {"notes": ["Relaxed Hg₃AsS₄Cl: space group P6_3mc, 18 atoms in the primitive cell, 23.91 Å³ per atom, 6.49 g/cm³", "Neighbours: Hg has 3 S (1 at 2.45 and 2 at 2.52 Å) and 2 Cl at 2.91 and 3.32 Å. As has 3 S at 2.29 Å [AsS₃ trigonal pyramid]. S1 has 3 Hg at 2.45 Å. S2 has 1 As at 2.29 Å and 2 Hg at 2.52 Å. Cl has 6 Hg (3 at 2.91 and 3 at 3.32 Å). The shortest Hg–Hg distance is 3.65 Å.", "The strongest bonds, judged by their lengths, form a three-dimensional network, which would be layers without the Hg–Cl bonds of 3.32 Å or more.", "Formation energy: −0.276 eV per atom, from solid Hg (space group R-3m), grey As (space group R-3m), orthorhombic S₈ (space group Fddd) and Cl₂ molecules.", "Magnetism: no moments survive from a start with parallel spins.", "Band gap (PBEsol): 1.38 eV, indirect, from K to a point near k = (0, 0, 0.3). The least direct gap is 1.78 eV, at a point near k = (0, 0, 0.3). Here k is in the reciprocal axes of the conventional cell."]}, "run_times": {"this_calculation": ["The learned potential PET-MAD, first guess at the structure, which DFT may not use (18 atoms): 10 s on 4 vCPUs (AMD EPYC).", "PBEsol single point (18 atoms, 3×3×3 k-mesh, spin-polarised): 15 s on 4 vCPUs (AMD EPYC).", "PBEsol relaxation (18 atoms, 3×3×3 k-mesh, 7 steps): 16 s on 4 vCPUs (AMD EPYC).", "PBEsol relaxation (18 atoms, 5×5×5 k-mesh, 3 steps): 7 s on 16 vCPUs (AMD EPYC).", "PBEsol single point with band energies, 2 runs (18 atoms, 3×3×3 k-mesh): 12 s (bands at 15 k-points) and 19 s (bands at 34 k-points) on 4 vCPUs (AMD EPYC).", "Together these used 6.7 vCPU-minutes."]}}